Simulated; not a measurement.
{"formula": "C6H6AgLiN4", "space_group": "P2_1/c", "property": "Bader charges", "method": {"name": "r²SCAN+rVV10, with Bader's analysis of the density", "program": "our DFT code", "known_error": "In our tests on over 100 crystals, our DFT code's and VASP's mean charges of an element differed by 0.01 e in the median, and by about 0.3 e at most, in perchlorates, where our DFT code's match a calculation with all the electrons."}, "notes": ["Sites are numbered by element in the order of the structure's list, and are given only where an element's atoms differ by 0.05 e or more.", "A Bader charge is not an oxidation state: in a salt it's usually smaller, and in an alloy it also counts how the atoms share the space.", "Our own script averages the atoms' charges, and gives any maximum of the density on a bond between two like atoms of a non-metal or metalloid to those atoms.", "The remaining notes are on the crystal's structure and ground state.", "The gap in r²SCAN+rVV10 is typically 20 to 30% too narrow, by our tests."], "caution": "The crystal's structure or ground state is in some doubt; see the notes after the results.", "structure": {"cell": {"a": 7.579, "b": 17.57, "c": 6.66, "beta": 93.02}, "sites": [["Li", "4e", 0.0784, 0.0824, 0.2389], ["Ag", "4e", 0.5221, 0.7168, 0.4002], ["C", "4e", 0.1085, 0.6766, 0.7928], ["C", "4e", 0.1081, 0.5948, 0.8038], ["C", "4e", 0.3048, 0.65, 0.3358], ["C", "4e", 0.3174, 0.0604, 0.866], ["C", "4e", 0.3033, 0.2032, 0.4876], ["C", "4e", 0.4218, 0.0331, 0.7068], ["N", "4e", 0.1099, 0.5294, 0.8121], ["N", "4e", 0.1722, 0.6177, 0.3064], ["N", "4e", 0.2338, 0.0823, 0.9937], ["N", "4e", 0.21, 0.1564, 0.4193], ["H", "4e", 0.111, 0.7002, 0.9441], ["H", "4e", 0.0104, 0.1963, 0.7913], ["H", "4e", 0.2246, 0.6956, 0.7162], ["H", "4e", 0.3326, 0.0114, 0.5861], ["H", "4e", 0.5093, 0.5124, 0.2627], ["H", "4e", 0.5006, 0.5798, 0.8507]], "relaxed_in": "r²SCAN+rVV10", "starting_structure": "a measured one from the Crystallography Open Database"}, "values": {"mean_charges_e": {"Li": 0.91, "Ag": 0.48, "C": 0.62, "N": -1.44, "H": 0.11}, "charges_of_unlike_sites_e": {"C1": 0.07, "C2": 0.99, "C3": 0.81, "C4": 0.99, "C5": 0.81, "C6": 0.07, "N1": -1.39, "N2": -1.49, "N3": -1.39, "N4": -1.48}, "mean_basin_volumes_Å3": {"Li": 3.2, "Ag": 25.1, "C": 11.2, "N": 21.7, "H": 6.3}}, "ground_state": {"method": "r²SCAN+rVV10", "program": "our DFT code", "energy_above_hull_meV_per_atom": 265, "magnetic_order": "none"}, "notes_on_the_results": {"notes": ["The remaining notes are on the crystal's structure and ground state.", "The crystal's relaxation moved far from the starting structure.", "Its volume ends 12% smaller and its cell's c ends 10% shorter than in the measured structure from which it began. The calculation leaves out thermal and zero-point expansion."]}, "run_times": {"this_property": ["Our DFT code, r²SCAN+rVV10 single point with Bader charges (72 atoms, 56 k-points): 51 s on 16 vCPUs (AMD EPYC)."]}}